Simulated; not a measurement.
{"formula": "C6H4BrCu2N5", "space_group": "Cc", "property": "band gap", "method": {"name": "HSE06, without phonons or spin–orbit coupling, but for the values that name the coupling", "program": "dft", "known_error": "In our tests on 80 compounds of Cu or Ag, HSE06 missed the measured gap by 0.35 eV on average, and was usually too narrow."}, "notes": ["Coordinates of k are in the reciprocal axes of the conventional cell.", "The remaining notes are on the crystal's structure and ground state.", "r²SCAN binds monovalent Cu in halides too weakly against divalent Cu and the metal, by 0.3 to 0.5 eV for each Cu atom in our tests against measurement. So it makes the real CuCl, CuBr and CuI unstable, and halides with less Cu too stable."], "structure": {"cell": {"a": 19.565, "b": 3.679, "c": 11.498, "beta": 103.43}, "sites": [["Cu", "4a", 0, 0.03, 0], ["Cu", "4a", 0.0977, 0.1493, 0.8151], ["C", "4a", 0.2143, 0.0437, 0.7173], ["C", "4a", 0.2446, 0.3288, 0.9006], ["C", "4a", 0.2809, 0.0932, 0.6996], ["C", "4a", 0.3131, 0.3812, 0.8909], ["C", "4a", 0.3318, 0.2717, 0.7863], ["C", "4a", 0.3985, 0.3556, 0.7577], ["N", "4a", 0.1949, 0.1678, 0.8152], ["N", "4a", 0.4055, 0.325, 0.645], ["N", "4a", 0.4576, 0.4885, 0.8289], ["N", "4a", 0.4693, 0.4424, 0.646], ["N", "4a", 0.5017, 0.4612, 0.2565], ["H", "4a", 0.1743, 0.0954, 0.1516], ["H", "4a", 0.227, 0.4283, 0.9776], ["H", "4a", 0.2936, -0.0025, 0.6181], ["H", "4a", 0.3497, 0.5197, 0.9624], ["Br", "4a", 0.0906, 0.4694, 0.5059]], "relaxed_in": "r²SCAN+rVV10", "starting_structure": "a measured one from the Crystallography Open Database"}, "values": {"band_gap_eV": 2.41, "gap_type": "indirect", "valence_top_at": "zone-boundary point k = (1, 0, 0)", "conduction_bottom_at": "zone-boundary point k = (0.5, 0.5, 0)", "least_direct_gap_eV": 2.55, "least_direct_gap_at": "Γ", "band_gap_with_spin_orbit_eV": 2.39}, "ground_state": {"method": "r²SCAN+rVV10", "program": "dft", "energy_above_hull_meV_per_atom": 268, "band_gap_eV": 1.34, "magnetic_order": "none"}, "notes_on_the_results": {"notes": ["The gap with spin–orbit coupling is HSE06's, less the 0.02 eV that the coupling takes from the gap in r²SCAN on this structure."]}, "run_times": {"this_property": ["HSE06 single point with band energies (36 atoms, 60 k-points, bands at 5 k-points): 80 s on 32 vCPUs (AMD EPYC).", "r²SCAN single point (36 atoms, 24 k-points): 21 s on 4 vCPUs (AMD EPYC).", "r²SCAN single point (36 atoms, 120 k-points): 20 s on 16 vCPUs (AMD EPYC).", "r²SCAN single point with band energies, 2 runs (36 atoms, 24 k-points): 15 s (bands at 25 k-points) and 24 s (bands at 63 k-points) on 16 vCPUs (AMD EPYC).", "r²SCAN+SOC single point with band energies (36 atoms, 24 k-points, with a search for the band edges over many further k-points): 95 s on 16 vCPUs (AMD EPYC).", "Together these used 85 vCPU-minutes.", "Of these, the runs added for a study of the band edges with spin–orbit coupling (methods run: r²SCAN, r²SCAN+SOC) used 42 vCPU-minutes.", "A calculation may also rest on runs that weren't added for it."]}}